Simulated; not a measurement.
{"formula": "BP", "space_group": "F-43m", "property": "relaxed structure and ground state", "method": {"name": "PBEsol", "program": "dft", "in_general": "The crystal is relaxed with density functional theory in a plane-wave PAW code, using PBEsol, a GGA functional, with spin. DFT starts from a learned potential's guess (PET-MAD or PET-OMat) where that lies near the starting structure, and from the starting structure too where the guess goes far. A few collinear magnetic orders are tried wherever a moment survives, and the relaxation keeps the starting symmetry unless such an order lowers it. All this is at 0 K, for perfectly ordered crystals, without zero-point energy, spin–orbit coupling, a Hubbard U or long-range dispersion forces."}, "structure": {"cell": {"a": 4.52}, "sites": [["B", "4a", 0, 0, 0], ["P", "4c", 0.25, 0.25, 0.25]], "relaxed_in": "PBEsol", "starting_structure": "a measured one from the Crystallography Open Database", "before_relaxation": {"space_group": "F-43m", "cell": {"a": 4.55}, "sites": [["B", "4a", 0, 0, 0], ["P", "4c", 0.25, 0.25, 0.25]]}}, "values": {"volume_Å3_per_atom": 11.55, "density_g_per_cm3": 3.0, "formation_energy_eV_per_atom": -0.442, "band_gap_eV": 1.11, "least_direct_gap_eV": 3.38, "magnetic_order": "none"}, "measured": ["Measured at an unlisted temperature: a = 4.538 Å (Wyckoff, Crystal Structures, volume 1, 1963; COD 9008835). The relaxed volume is 1.2% smaller.", "The calculation began from the structure of COD 1541726 (Nature (London) 179, 1075, 1957)."], "notes_on_the_results": {"notes": ["Relaxed BP: space group F-43m, 2 atoms in the primitive cell, 11.55 Å³ per atom, 3.00 g/cm³", "Neighbours: B has 4 P at 1.96 Å. P has 4 B at 1.96 Å.", "Formation energy: −0.442 eV per atom, from α-rhombohedral B (space group R-3m) and black P (space group Cmce; measured enthalpies start from red P or else from white P, which lies higher).", "Magnetism: no moments survive from a start with parallel spins.", "Band gap (PBEsol): 1.11 eV, indirect, from Γ to a point near k = (0.83, 0, 0). The least direct gap is 3.38 eV, at Γ. Here k is in the reciprocal axes of the conventional cell."]}, "run_times": {"this_calculation": ["PBEsol single point, 2 runs (2 atoms): 1 s (7×7×7 k-mesh, spin-polarised) and 1 s (12×12×12 k-mesh) on 4 vCPUs (Intel Xeon).", "PBEsol relaxation (2 atoms, 7×7×7 k-mesh, 4 steps): 1 s on 4 vCPUs (Intel Xeon).", "PBEsol single point with band energies, 2 runs (2 atoms, 7×7×7 k-mesh): 1 s (bands at 97 k-points) and 1 s (bands at 13 k-points) on 4 vCPUs (Intel Xeon).", "Together these used 20 vCPU-seconds."]}}